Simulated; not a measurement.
{"formula": "MgHfPd", "space_group": "P4/nmm", "property": "plasma frequency and Fermi velocity", "method": {"name": "r²SCAN", "program": "The DFT code and BoltzTraP2 26.3.1", "known_error": "In our tests on 28 metals, its plasma frequencies missed the measured ones by 13% in the median and were mostly too high, most of all in the magnets Fe and FeSn, at 1.7 and 2.6 times the measured."}, "notes": ["BoltzTraP2 interpolated the bands from 459 irreducible k-points. The sums over the Fermi surface are at 300 K, without spin–orbit coupling. The plasma frequency is Drude's, unscreened. All electrons are taken to have one mean free path λ, which isn't calculated. Correlations that make electrons heavier are left out."], "values": {"plasma_frequency_eV": 5.12, "rms_fermi_velocity_1e5_m_per_s": 5.95, "resistivity_times_mean_free_path_1e-16_ohm_m2": 12.2, "lowest_plasma_frequency_eV": 4.19, "highest_plasma_frequency_eV": 5.52, "resistivity_times_mean_free_path_along_best_axis_1e-16_ohm_m2": 11.0, "resistivity_times_mean_free_path_along_worst_axis_1e-16_ohm_m2": 15.5}, "structure": {"origin_choice": 2, "cell": {"a": 3.289, "c": 10.219}, "sites": [["Mg", "2c", 0.25, 0.25, 0.0963], ["Hf", "2c", 0.25, 0.25, 0.4034], ["Pd", "2c", 0.25, 0.25, 0.7578]], "relaxed_in": "r²SCAN", "starting_structure": "a calculated one from the Alexandria database"}, "ground_state": {"method": "r²SCAN", "program": "dft", "energy_above_hull_meV_per_atom": 0, "magnetic_order": "none"}, "notes_on_the_results": {"notes": ["The plasma frequency is 5.52 eV in the ab plane and 4.19 along c, with a root mean square of 5.12. On their own k-mesh, these sums have 0.52 states per eV and atom at the Fermi level.", "The resistivity times λ is 11.0 × 10⁻¹⁶ Ω m² in the ab plane and 15.5 along c, with a harmonic mean of 12.2."]}, "run_times": {"this_property": ["r²SCAN single point with band energies, 5 runs (6 atoms, 392 k-points): from 9 s (bands at 84 k-points) to 40 s (bands at 320 k-points) on 4 vCPUs, summing to 1.8 min.", "BoltzTraP2, band interpolation and Boltzmann transport, 3 runs (6 atoms, 4 bands): from 8 s (84 irreducible k-points) to 8 s (459 irreducible k-points) on 4 vCPUs (Intel Xeon), summing to 24 s.", "Together these used 8.9 vCPU-minutes."]}}